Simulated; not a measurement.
{"formula": "GeNbTe6", "space_group": "C2/m", "property": "band gap", "method": {"name": "HSE06, without phonons or spin–orbit coupling, but for the values that name the coupling", "program": "dft", "known_error": "In our tests HSE06 closed several narrow gaps, of up to 0.3 eV, and an optical one of 0.75 eV. A zero can also be false where the real crystal has a lower symmetry."}, "notes": ["The calculation keeps the crystal's symmetry, so it could miss a gap that needs orbitals or charges to order, or atoms to pair."], "values": {"band_gap_eV": 0.0, "band_gap_with_spin_orbit_eV": 0.0}, "structure": {"cell": {"a": 14.097, "b": 3.866, "c": 17.942, "beta": 106.97}, "sites": [["Ge", "4i", 0.2191, 0, 0.4082], ["Nb", "4i", 0.2276, 0, 0.2593], ["Te", "4i", 0.0771, 0, 0.1115], ["Te", "4i", 0.1297, 0, 0.651], ["Te", "4i", 0.1885, 0, 0.8222], ["Te", "4i", 0.33, 0, 0.9801], ["Te", "4i", 0.3795, 0, 0.5401], ["Te", "4i", 0.4247, 0, 0.7438]], "relaxed_in": "r²SCAN+rVV10", "starting_structure": "a calculated one from the Open Quantum Materials Database"}, "ground_state": {"method": "r²SCAN+rVV10", "program": "dft", "energy_above_hull_meV_per_atom": 25, "band_gap_eV": 0.0, "band_gap_with_spin_orbit_eV": 0.0, "magnetic_order": "none"}, "notes_on_the_results": {"notes": ["When HSE06 is made self-consistent with spin–orbit coupling, there is still no gap."]}, "run_times": {"this_property": ["HSE06 single point with band energies (16 atoms, 40 k-points, bands at 13 k-points): 4.4 min on 32 vCPUs (AMD EPYC).", "HSE06 single point (16 atoms, 40 k-points): 3.4 min on 32 vCPUs (AMD EPYC).", "r²SCAN+SOC single point with band energies (16 atoms, 60 k-points, with a search for the band edges over many further k-points): 4.0 min on 16 vCPUs (Intel Xeon Platinum 8259CL).", "HSE06+SOC single point with band energies (16 atoms, 40 k-points, bands at 4 k-points): 17 min on 8 vCPUs (AMD EPYC).", "r²SCAN single point, 2 runs (16 atoms): 13 s (24 k-points) and 43 s (216 k-points) on 4 vCPUs (AMD EPYC).", "r²SCAN single point with band energies (16 atoms, 108 k-points, bands at 144 k-points): 35 s on 16 vCPUs (Intel Xeon).", "Together these used 7.7 vCPU-hours."]}}